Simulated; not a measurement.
{"step": "Ir(cod)* → Ir(cyclo[CCH2CH2CHCHCH2CH2CH])* + H*", "abbreviations": {"cod": "1,5-cyclooctadiene, C8H12"}, "face": "IrSi(011)", "about": "Part of a network of reactions for the thermal atomic layer deposition of IrSi on itself. The slab was cut from the crystal at rev-vdW-DF2's lattice (a = 5.556, b = 3.295, c = 6.265 Å), and is 7.4 Å thick, with its lowest 50% of atoms held and Si outermost. In rev-vdW-DF2 it had the lowest surface energy, by only 1 to 3%, of 38 endings of 9 low-index faces that aren't polar, each in its smallest cell, at chemical potentials midway between those of the film's equilibria with its two neighbouring solids. In rev-vdW-DF2's tests of this slab with Cl, CO and an adatom, a finer k-mesh than the energies' moved an energy of adsorption by up to 0.03 eV (1.6%), and more held layers by 0.07 eV (4.1%), where the percentages are of those energies' mean size.", "method": "Plane-wave PAW DFT in our DFT code. rev-vdW-DF2 made the structures and vibrations, from starts that learned potentials proposed, and r²SCAN+rVV10, optB88-vdW and RPBE are single points on those structures. optB88-vdW is close kin to rev-vdW-DF2, so their agreement shows little, and RPBE has no dispersion, so it binds large fragments too weakly. A star marks what is adsorbed. Each fragment is alone in its cell on a clean face, where a film that grows is crowded and rough. Energies are electronic, with no zero-point energy unless they say so. The slab is Ir48Si48, with its lowest 48 atoms held, in a cell of 1.57 nm² by 25 Å, with a dipole correction. Its k-mesh is 2×2 shifted for structures and 2×2 shifted for energies, which are extrapolated from a Gaussian smearing of 0.2 eV. Each energy had a search for lower electronic states. rev-vdW-DF2's also tested for a magnet, and the other methods have spin only where it found one. Wavenumbers are with the slab held still, so by the reduced mass the stretch of a bond to one of its atoms is too low, by up to about half where that atom is much the lighter. Reactants and products are each at their lowest found, and apart, from runs that aren't among those timed here. Atoms count as bonded within 1.22 times the sum of their covalent radii plus 0.1 Å, and hollows of different stacking aren't told apart.", "search": "The learned potential PET-MAD began 18 scans and 40 guesses with the bonds half made, and refined the lowest, which it also tried at 24 other places. Another learned potential climbed from 32 copies of the lowest tops. DFT tried 3 of the lowest paths, and a lower one may exist. Moves between sites and conformers are taken to be faster than the step. One calculator jumped between all these structures, which is the likely cause of any warning on its trajectory's energy.", "known_errors": ["Against 15 barriers of small molecules on Ru, Rh, Ir and NiAl, derived from measurements (three are those of functionals that match molecular beams, one of them RPBE), the mean absolute error was 0.41 eV (46% of the mean size) in rev-vdW-DF2, 0.50 (55%) in r²SCAN+rVV10, 0.35 (39%) in optB88-vdW and 0.16 (18%) in RPBE. On average rev-vdW-DF2 put the 7 from the gas 0.56 eV (77%) too low, the 5 splittings on the surface 0.29 eV (31%) too low and the 3 recombinations 0.28 eV (22%) too high. In rev-vdW-DF2, 29 differences between them of over 0.2 eV (0.87 on average) were 58% off, and 86% had the right sign. So rev-vdW-DF2 missed our pass mark (0.2 eV and 25%, with differences under 50% off and 85% right in sign). RPBE met it. Trends between faces are barely tested. No measured case had a halogen, a precursor or a large ligand, or was on Mo or a silicide.", "In all 26 whole reactions that were checked against tabulated enthalpies (of metal halides, carbonyls and RuO₄), all four methods put the way from the gaseous precursor to the film too far uphill, by a mean 1.6 to 1.9 eV a molecule (47% to 57% of the mean size). Their spread doesn't show this error, and how it's shared among the steps is unknown.", "A random 162 steps were searched again on PET-MAD alone, about three times as hard and from another seed. In rev-vdW-DF2 its top was over 0.1 eV lower (about 14% of a typical barrier) in 24, and that much higher in 11. Only 10 of the lower ones were converged saddles that lead to the products, and those were at most 0.5 eV lower.", "As a test of the program alone, VASP made r²SCAN+rVV10 single points on the same structures for 1099 steps of smaller fragments without spin. Its barriers differed from our DFT code's by a mean 0.004 eV (0.6% of their mean size), and by at most 0.03."], "outcome": "The top is a saddle that was converged on DFT's forces, with a negative curvature along its mode. DFT relaxations from its two sides gave the structures before and after it. Those could stop at 0.05 eV/Å, so either may be a shelf and no true minimum.", "top_above_the_reactants_eV": {"rev-vdW-DF2": 1.41, "r²SCAN+rVV10": 1.36, "optB88-vdW": 1.58, "RPBE": 1.71, "range": "0.35 eV, 23% of their mean size (0.22 eV without RPBE)"}, "reaction_energy_eV": {"rev-vdW-DF2": 0.27, "r²SCAN+rVV10": 0.05, "optB88-vdW": 0.48, "RPBE": 0.52, "range": "0.47 eV, 142% of their mean size (0.43 eV without RPBE)", "signs": "agree"}, "rates": {"about": "By transition-state theory, at kT/h over the highest in free energy of the top and the two sides, with no tunnelling, diffusion or count of equivalent paths. Where two fragments meet, a constant is per site, and is to be multiplied by both coverages. The adsorbate's atoms vibrate harmonically on a rigid slab, with imaginary modes and those under 50 cm⁻¹ raised to that, which understates the entropy of what is loosely bound.", "°C": [200, 300, 400], "forward": {"rev-vdW-DF2_zero_point_change_to_the_top_eV": -0.17, "rev-vdW-DF2_prefactor_over_the_top_at_300_°C_per_s": "2.1e+12", "log10_rate_constant_per_s": {"rev-vdW-DF2": [-0.9, 1.4, 3.1], "r²SCAN+rVV10": [-0.4, 1.9, 3.5], "optB88-vdW": [-2.7, 0.0, 1.9], "RPBE": [-4.1, -1.2, 0.9], "range": [3.7, 3.1, 2.6], "range_without_RPBE": [2.3, 1.9, 1.6]}}, "backward": {"rev-vdW-DF2_zero_point_change_to_the_top_eV": -0.03, "rev-vdW-DF2_prefactor_over_the_top_at_300_°C_per_s": "1.4e+13", "log10_rate_constant_per_s": {"rev-vdW-DF2": [1.2, 3.3, 4.8], "r²SCAN+rVV10": [-0.6, 1.8, 3.5], "optB88-vdW": [1.8, 3.8, 5.2], "RPBE": [0.8, 2.9, 4.5], "range": [2.4, 2.0, 1.7], "range_without_RPBE": [2.4, 2.0, 1.7]}}}, "in_rev-vdW-DF2": {"apart": {"Ir(cod)*": "Ir to 4 Ir and 2 Si", "Ir(cyclo[CCH2CH2CHCHCH2CH2CH])*": "Ir to 4 Ir and 2 Si; C to 1 Ir; C to 1 Si", "H*": "H to 1 Ir"}, "along_the_path": {"before": {"eV_against_the_top_on_the_structures_mesh": -1.42, "parting_C4–H5_Å": 1.09, "bonded": "Ir to 4 Ir and 2 Si"}, "top": {"eV_against_the_top_on_the_structures_mesh": 0.0, "parting_C4–H5_Å": 1.4, "bonded": "Ir to 4 Ir and 2 Si; C to 1 Ir; H to 1 Si"}, "after": {"eV_against_the_top_on_the_structures_mesh": -0.97, "parting_C4–H5_Å": 2.7, "bonded": "Ir to 4 Ir and 2 Si; C to 1 Ir; H to 1 Si"}}, "at_the_top": {"bonds_to_the_slab_Å": {"Ir1–Si(s)": [2.28, 2.56], "Ir1–Ir(s)": [2.67, 2.87, 2.87, 3.02], "C4–Ir(s)": [2.19], "H5–Si(s)": [1.69]}, "own_bonds_Å": {"Ir1–C2": 2.16, "Ir1–C4": 2.48, "C2–C4": 1.46, "C4–H5": 1.4, "C4–C6": 1.53, "C6–C9": 1.55, "Ir1–C12": 2.17, "C9–C12": 1.52, "Ir1–C14": 2.21, "C12–C14": 1.42, "C14–C16": 1.52, "C2–C19": 1.52, "C16–C19": 1.54}, "bader_charge_e": -0.79, "bader_charges_e": {"Ir1": -0.29, "C2": -0.08, "C4": -0.17, "C6": 0.04, "C9": 0.04, "C12": -0.1, "C14": -0.09, "C16": 0.05, "C19": 0.05}, "work_function_eV": {"clean": 4.95, "with_it": 4.33}, "d_band_centre_of_the_bonded_atoms_when_clean_eV": -2.11, "largest_move_of_a_slab_atom_Å": 0.32, "wavenumbers_cm-1": "751i 66 84 105 123 133 147 163 224 237 276 301 357 380 469 484 548 628 662 684 769 783 795 829 847 864 926 938 959 968 980 1022 1042 1085 1148 1168 1186 1208 1213 1259 1281 1288 1308 1314 1340 1354 1414 1419 1429 1431 1452 1462 2886 2896 2909 2917 2922 2945 2949 2972 2986 3029 3051", "structure_Å": "Ir1 0.00 0.00 0.95; C2 0.81 1.74 1.93; H3 1.63 2.16 1.33; C4 -0.47 2.34 1.60; H5 -0.30 3.73 1.62; C6 -1.56 2.27 2.68; H7 -1.11 2.62 3.62; H8 -2.36 3.00 2.43; C9 -2.22 0.88 2.89; H10 -2.54 0.82 3.95; H11 -3.16 0.84 2.31; C12 -1.42 -0.36 2.54; H13 -2.05 -1.22 2.28; C14 -0.13 -0.65 3.05; H15 0.13 -1.71 3.14; C16 0.55 0.29 4.03; H17 1.25 -0.28 4.66; H18 -0.22 0.69 4.72; C19 1.30 1.44 3.34; H20 1.30 2.36 3.96; H21 2.36 1.16 3.23; Si(s) -0.21 -0.15 -1.60; Ir(s) 1.85 1.01 -0.99; Ir(s) -2.49 -0.41 -0.70; Ir(s) -0.48 -2.36 -0.62; Ir(s) -0.85 2.05 -0.54; Si(s) 1.75 -1.28 0.24; Si(s) -0.60 4.42 0.12"}}, "run_times": ["a search for a fragment's poses with the learned potential PET-MAD (117 atoms): 722 s on 16 vCPUs (AMD EPYC).", "a search for a step's saddles with the learned potential PET-MAD (117 atoms): 673 s on 16 vCPUs (Intel Xeon).", "rev-vdW-DF2 search for a saddle and its ends in our DFT code, with the learned potential PET-MAD choosing the steps (117 atoms): 2,621 s on 16 vCPUs (AMD EPYC).", "rev-vdW-DF2 relaxation of a slab in our DFT code (96 atoms): 55 s on 16 vCPUs (AMD EPYC).", "rev-vdW-DF2 single point on a slab in our DFT code, with a search for lower electronic states, 3 runs (96 to 117 atoms): 29 to 400 s each on 16 vCPUs (AMD EPYC, Intel Xeon).", "r²SCAN+rVV10 single point on a slab in our DFT code, with a search for lower electronic states, 2 runs (96 to 117 atoms): 116 to 193 s each on 16 vCPUs (AMD EPYC).", "optB88-vdW single point on a slab in our DFT code, with a search for lower electronic states, 2 runs (96 to 117 atoms): 31 to 47 s each on 16 vCPUs (AMD EPYC).", "RPBE single point on a slab in our DFT code, with a search for lower electronic states, 2 runs (96 to 117 atoms): 21 to 35 s each on 16 vCPUs (AMD EPYC).", "searches for saddles and their ends with a learned potential, and not DFT (117 atoms): 20 s on one shared H100.", "rev-vdW-DF2 force constants of an adsorbate by finite differences in our DFT code, 4 runs (117 atoms): 555 to 1,300 s each on 16 vCPUs (AMD EPYC, Intel Xeon)."]}